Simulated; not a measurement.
{"formula": "ZnSiP2", "space_group": "I-42d", "property": "point defect", "of": {"defect": "Al on Si's site"}, "method": {"name": "r²SCAN supercell at one k-point, searched from several starting structures in PBEsol, corrected for its size, and set against HSE06's band edges", "program": "VASP 6.6.1, with our DFT code for the band edges and the permittivity, and pydefect 0.10.1 for the correction", "known_error": "Twenty-four acceptors' levels were 0.26 eV from measured ones on average, and mostly too deep; formation energies were 0.5 eV off for Schottky and Frenkel pairs, nearly all in halides, and a like calculation of neutral oxygen vacancies was 0.8 eV off."}, "notes": ["Charges from +1 to −1 were calculated, in a supercell of 48 atoms whose images lie 10.0 Å apart. There, at one mean-value k-point, away from Γ, VASP relaxed six defect structures with PBEsol, and then, with r²SCAN, the best at each charge that the defect held. A relaxation stops, often at its first step in the second functional, once it is predicted to gain under 4 meV more in the first or 8 meV in the second, and that gain is counted. One that runs out of steps may have up to 50 meV left. The size correction (after Kumagai and Oba) uses a static permittivity of 11.2 to 11.3 by axis.", "Only the nearest neighbours are listed, so longer bonds may be left out.", "The remaining notes are on the crystal's structure and ground state.", "The gap in r²SCAN is typically 20 to 30% too narrow, by our tests."], "values": {"host_band_gap_eV": 1.99, "stable_charges": [0, -1], "transition_levels": [{"charges": "0/-1", "above_valence_band_eV": 0.04, "below_conduction_band_eV": 1.94, "kind": "shallow acceptor"}], "formation_energy_with_fermi_level_at_valence_band_top_eV": {"0": 1.08, "-1": 1.12}, "formation_energy_with_fermi_level_in_mid_gap_eV": 0.13, "growth_for_these_energies": {"favours_the_defect": "most", "chemical_potentials_from_elements_at_0_K_eV": {"Al": -1.09, "Si": -0.62}, "in_equilibrium_with": ["solid ZnP₂ from the Materials Project", "solid AlP from the Materials Project", "solid Zn₃P₂ from the Materials Project"]}}, "structure": {"cell": {"a": 5.378, "c": 10.466}, "sites": [["Zn", "4a", 0, 0, 0], ["Si", "4b", 0, 0, 0.5], ["P", "8d", 0.2668, 0.25, 0.125]], "relaxed_in": "r²SCAN", "starting_structure": "a calculated one from the Open Quantum Materials Database"}, "ground_state": {"method": "r²SCAN", "program": "our DFT code", "energy_above_hull_meV_per_atom": 0, "magnetic_order": "none"}, "notes_on_the_results": {"notes": ["Aligned by the mean electrostatic potential, HSE06's valence-band top lies 0.33 eV below r²SCAN's, and its conduction-band bottom 0.10 eV above r²SCAN's, whose gap is 1.57 eV with the supercell's settings. Unless it is said below, a deep level stays put while those edges move, so its depth changes by that edge's shift.", "The level (0/−1) is shallow: no deeper state of its hole was found by a search that began in PBEsol, and a hydrogen-like model with a calculated band mass of 0.42 free-electron masses binds it by roughly 0.045 eV.", "At a charge of −1, it has 4 P at 2.33 Å, where Si had 4 P at 2.26 Å.", "With the Fermi level less than 0.86 eV below the conduction-band bottom its energy is below zero, so it would form until it had pushed the Fermi level back."]}, "run_times": {"this_property": ["Our DFT code, r²SCAN single point (8 atoms, 75 k-points): 4 s on 4 vCPUs (AMD EPYC).", "Our DFT code, HSE06 single point with band energies (8 atoms, 75 k-points, bands at 2 k-points): 25 s on 16 vCPUs (AMD EPYC).", "Our DFT code, r²SCAN single point with band energies (8 atoms, 147 k-points, bands at 4 k-points): 4 s on 4 vCPUs (AMD EPYC).", "Our DFT code, r²SCAN DFPT Γ-point phonons, permittivity and Born charges with their ground state (8 atoms, 5×5×5 k-mesh, further k-points of its own for the field's response): 18 s on 16 vCPUs (AMD EPYC).", "pydefect, finite-size charge corrections, 5 runs: 2 to 3 s each on 4 vCPUs (AMD EPYC), summing to 12 s.", "Its runs, timed or not, include those on the perfect crystal, and any on an element, but not those behind its hull of competing phases."]}}